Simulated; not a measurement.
{"series": "Knocking Si, kicked without its ligands, off bare Si(100), with buckled dimers (p(2×2)), along the normal, after a modification (8 in the cell, or 6.8 per nm²)", "what_changes": "the modifier, and with it the site", "about": "These values are gathered from the members' own records, and the series may have further members that aren't given here. A pair of members is compared in the methods that have both. The methods disagree on it if two put it in opposite orders, each by more than any stated margin, and it's otherwise too close to tell if one is within that margin. Signs are counted likewise. A percentage is null where the mean size is within the margin. Agreement between methods doesn't show that they're right.", "quantities": [{"quantity": "the frozen removal energy, in eV", "methods_and_checks": ["In VASP, on few k-points. The energy to take the kicked atoms far away with every atom frozen, theirs and the slab's, as single points on the r²SCAN structure. The slab and the free atoms are each neutral, and each the lowest that a few starting spins led to. The other methods start from r²SCAN's electronic states, and only rVV10 has long-range dispersion. Nothing relaxes, so it's more than a desorption energy. It can't be measured."], "members": [{"member": "added HBr: Si from atom 50, with 4 bonds to Br, H and Si", "r²SCAN": 11.23, "r²SCAN+rVV10": 11.36, "PBEsol": 11.31, "RPBE": 10.32, "HSE06": 11.48}, {"member": "added HCl: Si from atom 49, with 4 bonds to Cl and Si", "note": "Its own record lists doubts.", "r²SCAN": 12.68, "r²SCAN+rVV10": 12.8, "PBEsol": 12.74, "RPBE": 11.56, "HSE06": 12.94}, {"member": "added HF: Si from atom 48, with 4 bonds to F and Si", "note": "Its own record lists doubts.", "r²SCAN": 18.09, "r²SCAN+rVV10": 18.2, "PBEsol": 18.04, "RPBE": 16.44, "HSE06": 18.23}], "agreement": {"margin": 0.1, "all methods": {"on_each_member's_sign": {"agree": 3, "disagree": 0}, "on_each_pair's_order": {"agree": 3, "disagree": 0}}, "r²SCAN+rVV10 against r²SCAN": {"on_each_member's_sign": {"agree": 3, "disagree": 0}, "on_each_pair's_order": {"agree": 3, "disagree": 0}, "mean_difference": 0.12, "mean_absolute_difference_as_percent_of_the_mean_size": 0.9, "mean_absolute_difference_in_changes_between_members_as_percent_of_their_mean_size": 0.3}, "PBEsol against r²SCAN": {"on_each_member's_sign": {"agree": 3, "disagree": 0}, "on_each_pair's_order": {"agree": 3, "disagree": 0}, "mean_difference": 0.03, "mean_absolute_difference_as_percent_of_the_mean_size": 0.5, "mean_absolute_difference_in_changes_between_members_as_percent_of_their_mean_size": 1.9}, "RPBE against r²SCAN": {"on_each_member's_sign": {"agree": 3, "disagree": 0}, "on_each_pair's_order": {"agree": 3, "disagree": 0}, "mean_difference": -1.23, "mean_absolute_difference_as_percent_of_the_mean_size": 8.8, "mean_absolute_difference_in_changes_between_members_as_percent_of_their_mean_size": 10.8}, "HSE06 against r²SCAN": {"on_each_member's_sign": {"agree": 3, "disagree": 0}, "on_each_pair's_order": {"agree": 3, "disagree": 0}, "mean_difference": 0.217, "mean_absolute_difference_as_percent_of_the_mean_size": 1.5, "mean_absolute_difference_in_changes_between_members_as_percent_of_their_mean_size": 1.7}}}]}